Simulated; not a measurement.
{"material": "CuAl₂ on Ga₂AsSb(001)", "family": "metallic compounds on III–V and II–VI semiconductors", "design": {"semiconductor": "Ga2AsSb", "face": "(001)", "contact": "CuAl2"}, "name": "CuAl₂ on Ga₂AsSb(001)", "semiconductor": "Ga2AsSb", "semiconductor_face": "(001)", "contact": "CuAl2", "contact_structure": "relaxed from COD 9012196", "contact_space_group": "I4/mcm", "spin": "none, so any magnetic order is left out", "terminating_element": null, "segregated_element": null, "method": "Periodic cells of alternating semiconductor and contact, each with two interfaces and its own orientation of the contact, which takes the strain. The learned potential PET-MAD chose each cell's endings and arrangement. Our DFT code then relaxed all but the semiconductor's middle in r²SCAN (PAW, 480 eV). A barrier joins r²SCAN's Fermi level to the bulk's HSE06 band edges through the electrostatic potential in that middle, with spin–orbit coupling in the valence edge. It and the interface energy are means of the cell's two interfaces. The interface energy is against the bulk semiconductor and the strained contact, whose strain energy is the learned potential's, at the chemical potentials given, and against the pure element for any added atoms. A relaxation has settled once its forces are under 0.12 eV/Å and the next step promises under 0.03 eV, or once they are under 0.35 eV/Å and two steps have gained under 0.03 eV.", "check_against_measurements": {"summary": "This method failed its comparison with measurements on such contacts. Against 47 published barriers of cleanly laid contacts on III–V crystals, nearly all pure metals and two on an antimony-covered face, it was 0.30 eV off (root mean square), and 0.19 eV too low on average. The difference between two contacts on one crystal was 0.22 eV off, which is worse than the 0.17 eV of predicting none, though the difference between two semiconductors under one metal did beat that. These compounds, the ordered alloys and interface energies are unchecked. So these values are this method's, and aren't known to be a real contact's.", "properties": {}}, "notes": ["arsenic's chemical potential is against its layers as r²SCAN relaxed them, which lie much further apart than in grey arsenic", "every interface is clean and at 0 K; the search lets the outer 3 to 4 Å of each crystal mix, which for a reactive metal can take up most or all of the contact, as that may be only 11 Å thick", "the search is short and can miss the lowest arrangement, and the barriers have no image lowering or band bending", "the k-mesh is shifted to leave out the zone's centre, so states at a band's very edge aren't sampled; a negative barrier means that the Fermi level lies in the band, and its size is rough", "VASP supplied the band edges' small steps from the k-mesh to the true extrema, and the spin–orbit shift", "Ga₂AsSb is an ordered crystal, which stands for the alloy with equal parts", "a parent compound's calculated gap is 0.2 to 0.4 eV too narrow, so this crystal's is probably narrower than the real alloy's"], "caution": "Some of these results are doubtful; see the notes after them.", "electron_barrier_eV": 0.07, "hole_barrier_eV": 0.34, "hse06_band_gap_eV": 0.41, "interface_energy_J_per_m2": 0.71, "values_are": "means over the cells", "cells_without_a_result": 0, "barrier_standard_error_eV": 0.08, "barrier_standard_error_is": "from these cells' scatter", "chemical_potentials_against_the_elements_eV": {"Ga": -0.2, "As": -0.41, "Sb": -0.41, "Cu": -0.24, "Al": -0.12}, "cells": [{"contact_face": "(001)", "contact_strains_percent": [-1.5, -1.6], "area_angstrom2": 69.7, "formula": "Al48As20Cu20Ga32Sb16", "electron_barrier_eV": -0.13, "hole_barrier_eV": 0.54, "interface_energy_J_per_m2": 0.73, "k_mesh": [4, 4, 1], "largest_force_eV_per_angstrom": 0.056, "relaxation_settled": true, "thickest_mixed_layer_angstrom": 0.0, "contact_atoms": 68, "contact_atoms_over_3.6_angstrom_from_the_semiconductors": 52, "structure_from_the_learned_potential": {"lattice_angstrom": [[8.351, 0.0, 0.0], [0.0, 8.351, 0.0], [-0.011, -0.025, 39.62]], "species": ["Al", "Al", "Al", "Al", "Al", "Al", "Al", "Al", "Cu", "Cu", "Cu", "Cu", "Al", "Al", "Al", "Al", "Al", "Al", "Al", "Al", "As", "As", "As", "As", "Ga", "Ga", "Ga", "Ga", "Sb", "Sb", "Sb", "Sb", "Ga", "Ga", "Ga", "Ga", "As", "As", "As", "As", "Ga", "Ga", "Ga", "Ga", "Sb", "Sb", "Sb", "Sb", "Ga", "Ga", "Ga", "Ga", "As", "As", "As", "As", "Ga", "Ga", "Ga", "Ga", "Sb", "Sb", "Sb", "Sb", "Ga", "Ga", "Ga", "Ga", "As", "As", "As", "As", "Ga", "Ga", "Ga", "Ga", "Sb", "Sb", "Sb", "Sb", "Ga", "Ga", "Ga", "Ga", "As", "As", "As", "As", "Al", "Al", "Al", "Al", "Al", "Al", "Al", "Al", "Cu", "Cu", "Cu", "Cu", "Al", "Al", "Al", "Al", "Al", "Al", "Al", "Al", "Cu", "Cu", "Cu", "Cu", "Al", "Al", "Al", "Al", "Al", "Al", "Al", "Al", "Cu", "Cu", "Cu", "Cu", "Al", "Al", "Al", "Al", "Al", "Al", "Al", "Al", "Cu", "Cu", "Cu", "Cu"], "cartesian_positions_angstrom": [[2.101, 2.87, -16.239], [6.278, 1.331, -16.239], [2.102, 5.508, -16.239], [6.277, 7.045, -16.238], [3.429, 8.362, -16.174], [4.947, 4.185, -16.174], [0.771, 8.361, -16.174], [7.605, 4.186, -16.174], [4.19, 2.094, -14.826], [8.362, 2.095, -14.825], [4.186, 6.27, -14.825], [0.014, 6.27, -14.825], [2.101, 2.029, -13.652], [6.276, 2.152, -13.644], [6.277, 6.205, -13.651], [2.1, 6.327, -13.642], [4.162, 4.183, -13.498], [8.337, 8.359, -13.498], [8.379, 4.182, -13.496], [4.203, 8.358, -13.496], [6.268, 8.354, -11.938], [2.093, 4.177, -11.938], [2.091, 8.356, -11.916], [6.266, 4.18, -11.916], [2.09, 6.262, -10.433], [6.265, 2.086, -10.433], [6.265, 6.275, -10.431], [2.09, 2.099, -10.431], [4.176, 6.265, -8.872], [8.353, 6.266, -8.872], [4.178, 2.092, -8.871], [8.352, 2.091, -8.871], [0.001, 0.003, -7.269], [-0.001, 4.179, -7.268], [4.174, 0.003, -7.269], [4.177, 4.179, -7.268], [6.264, 8.351, -5.906], [6.264, 4.176, -5.906], [2.088, 0.0, -5.906], [2.088, 4.176, -5.906], [6.264, 6.264, -4.532], [6.264, 2.088, -4.532], [2.088, 6.264, -4.532], [2.088, 2.088, -4.532], [8.351, 6.264, -2.952], [0.0, 2.088, -2.952], [4.176, 6.264, -2.952], [4.176, 2.088, -2.952], [0.0, 0.0, -1.374], [0.0, 4.176, -1.374], [4.176, 0.0, -1.374], [4.176, 4.176, -1.374], [6.264, 8.351, -0.0], [6.264, 4.176, -0.0], [2.088, 0.0, -0.0], [2.088, 4.176, -0.0], [6.264, 6.264, 1.374], [6.264, 2.088, 1.374], [2.088, 6.264, 1.374], [2.088, 2.088, 1.374], [8.351, 6.264, 2.953], [0.0, 2.088, 2.953], [4.176, 6.264, 2.953], [4.176, 2.088, 2.953], [0.0, 0.0, 4.532], [0.0, 4.176, 4.532], [4.176, 0.0, 4.532], [4.176, 4.176, 4.532], [6.264, 8.351, 5.905], [6.264, 4.176, 5.905], [2.088, 0.0, 5.905], [2.088, 4.176, 5.905], [6.261, 6.264, 7.267], [6.261, 2.09, 7.267], [2.086, 6.266, 7.267], [2.086, 2.088, 7.267], [-0.002, 6.259, 8.872], [-0.003, 2.081, 8.872], [4.173, 2.083, 8.872], [4.173, 6.257, 8.872], [4.183, -0.006, 10.429], [0.008, 4.17, 10.429], [-0.007, -0.006, 10.432], [4.169, 4.17, 10.432], [2.088, 8.338, 11.916], [6.264, 4.162, 11.916], [6.261, 8.336, 11.94], [2.085, 4.16, 11.94], [6.268, 2.05, 13.5], [2.092, 6.226, 13.5], [6.268, 6.268, 13.502], [2.092, 2.092, 13.502], [4.244, 4.153, 13.655], [0.068, 8.329, 13.655], [4.116, 8.33, 13.658], [8.292, 4.154, 13.658], [4.179, 6.24, 14.831], [0.003, 2.065, 14.831], [4.179, 2.067, 14.832], [0.003, 6.242, 14.832], [2.092, 7.003, 16.177], [6.268, 2.827, 16.177], [6.268, 5.486, 16.178], [2.093, 1.311, 16.178], [4.95, 8.33, 16.245], [3.414, 4.157, 16.245], [7.589, 8.333, 16.245], [0.774, 4.154, 16.245], [0.004, 6.243, 17.341], [4.18, 2.068, 17.341], [4.179, 6.244, 17.342], [0.003, 2.069, 17.342], [4.926, 4.157, 18.6], [0.75, 8.332, 18.6], [2.094, 5.51, 18.592], [6.269, 1.334, 18.592], [7.61, 4.158, 18.6], [3.435, 8.334, 18.6], [2.092, 2.807, 18.59], [6.268, 6.982, 18.59], [4.179, 6.245, 19.814], [0.004, 2.07, 19.814], [0.003, 6.246, 19.814], [4.178, 2.07, 19.814], [0.742, 4.158, 21.037], [4.918, 8.334, 21.037], [6.268, 5.502, 21.031], [2.092, 1.326, 21.031], [3.443, 4.16, 21.039], [7.619, 8.335, 21.039], [6.267, 2.82, 21.028], [2.091, 6.996, 21.028], [0.002, 6.247, 22.285], [4.178, 2.071, 22.285], [4.178, 6.249, 22.285], [0.002, 2.073, 22.285]]}, "structure_relaxed_in_r2scan": {"lattice_angstrom": [[8.351, 0.0, 0.0], [0.0, 8.351, 0.0], [-0.003, -0.032, 39.873]], "species": ["Al", "Al", "Al", "Al", "Al", "Al", "Al", "Al", "Cu", "Cu", "Cu", "Cu", "Al", "Al", "Al", "Al", "Al", "Al", "Al", "Al", "As", "As", "As", "As", "Ga", "Ga", "Ga", "Ga", "Sb", "Sb", "Sb", "Sb", "Ga", "Ga", "Ga", "Ga", "As", "As", "As", "As", "Ga", "Ga", "Ga", "Ga", "Sb", "Sb", "Sb", "Sb", "Ga", "Ga", "Ga", "Ga", "As", "As", "As", "As", "Ga", "Ga", "Ga", "Ga", "Sb", "Sb", "Sb", "Sb", "Ga", "Ga", "Ga", "Ga", "As", "As", "As", "As", "Ga", "Ga", "Ga", "Ga", "Sb", "Sb", "Sb", "Sb", "Ga", "Ga", "Ga", "Ga", "As", "As", "As", "As", "Al", "Al", "Al", "Al", "Al", "Al", "Al", "Al", "Cu", "Cu", "Cu", "Cu", "Al", "Al", "Al", "Al", "Al", "Al", "Al", "Al", "Cu", "Cu", "Cu", "Cu", "Al", "Al", "Al", "Al", "Al", "Al", "Al", "Al", "Cu", "Cu", "Cu", "Cu", "Al", "Al", "Al", "Al", "Al", "Al", "Al", "Al", "Cu", "Cu", "Cu", "Cu"], "cartesian_positions_angstrom": [[2.098, 2.857, -16.408], [6.274, 1.342, -16.409], [2.098, 5.518, -16.409], [6.274, 7.033, -16.408], [3.433, 8.363, -16.294], [4.94, 4.187, -16.294], [0.764, 8.363, -16.294], [7.609, 4.187, -16.294], [4.188, 2.099, -14.986], [8.362, 2.099, -14.986], [4.186, 6.274, -14.986], [0.012, 6.275, -14.986], [2.099, 1.892, -13.887], [6.275, 2.296, -13.883], [6.275, 6.068, -13.887], [2.099, 6.472, -13.883], [4.106, 4.185, -13.595], [8.282, 8.361, -13.595], [8.438, 4.185, -13.595], [4.263, 8.361, -13.595], [6.27, 8.357, -11.984], [2.094, 4.181, -11.984], [2.094, 8.357, -12.018], [6.269, 4.181, -12.018], [2.09, 6.244, -10.427], [6.266, 2.068, -10.427], [6.266, 6.293, -10.427], [2.09, 2.117, -10.427], [4.178, 6.264, -8.84], [8.353, 6.263, -8.839], [4.178, 2.088, -8.839], [8.353, 2.088, -8.84], [0.002, -0.0, -7.27], [-0.002, 4.175, -7.27], [4.174, -0.0, -7.27], [4.177, 4.176, -7.27], [6.264, 8.351, -5.906], [6.264, 4.176, -5.906], [2.088, 0.0, -5.906], [2.088, 4.176, -5.906], [6.264, 6.264, -4.532], [6.264, 2.088, -4.532], [2.088, 6.264, -4.532], [2.088, 2.088, -4.532], [8.351, 6.264, -2.952], [0.0, 2.088, -2.952], [4.176, 6.264, -2.952], [4.176, 2.088, -2.952], [0.0, 0.0, -1.374], [0.0, 4.176, -1.374], [4.176, 0.0, -1.374], [4.176, 4.176, -1.374], [6.264, 8.351, -0.0], [6.264, 4.176, -0.0], [2.088, 0.0, -0.0], [2.088, 4.176, -0.0], [6.264, 6.264, 1.374], [6.264, 2.088, 1.374], [2.088, 6.264, 1.374], [2.088, 2.088, 1.374], [8.351, 6.264, 2.953], [0.0, 2.088, 2.953], [4.176, 6.264, 2.953], [4.176, 2.088, 2.953], [0.0, 0.0, 4.532], [0.0, 4.176, 4.532], [4.176, 0.0, 4.532], [4.176, 4.176, 4.532], [6.264, 8.351, 5.905], [6.264, 4.176, 5.905], [2.088, 0.0, 5.905], [2.088, 4.176, 5.905], [6.264, 6.262, 7.262], [6.264, 2.089, 7.261], [2.088, 6.265, 7.261], [2.088, 2.086, 7.262], [0.001, 6.259, 8.824], [0.001, 2.083, 8.824], [4.176, 2.083, 8.824], [4.176, 6.259, 8.824], [4.206, -0.005, 10.404], [0.031, 4.17, 10.404], [-0.022, -0.005, 10.404], [4.154, 4.17, 10.404], [2.093, 8.339, 11.976], [6.269, 4.164, 11.976], [6.268, 8.339, 11.943], [2.092, 4.163, 11.943], [6.271, 1.988, 13.549], [2.095, 6.163, 13.549], [6.271, 6.334, 13.549], [2.095, 2.158, 13.549], [4.404, 4.158, 13.846], [0.228, 8.333, 13.846], [3.962, 8.333, 13.845], [8.138, 4.158, 13.845], [4.183, 6.246, 14.933], [0.007, 2.07, 14.933], [4.182, 2.07, 14.933], [0.006, 6.246, 14.933], [2.095, 7.002, 16.233], [6.27, 2.826, 16.233], [6.27, 5.488, 16.233], [2.095, 1.312, 16.233], [4.947, 8.334, 16.35], [3.419, 4.158, 16.352], [7.595, 8.334, 16.352], [0.771, 4.158, 16.35], [0.007, 6.245, 17.438], [4.183, 2.07, 17.438], [4.183, 6.246, 17.438], [0.008, 2.07, 17.438], [4.941, 4.157, 18.682], [0.765, 8.333, 18.682], [2.095, 5.522, 18.677], [6.271, 1.347, 18.677], [7.601, 4.157, 18.682], [3.425, 8.333, 18.682], [2.095, 2.793, 18.678], [6.271, 6.969, 18.678], [4.183, 6.245, 19.9], [0.008, 2.069, 19.9], [0.007, 6.245, 19.9], [4.183, 2.069, 19.9], [0.731, 4.157, 21.123], [4.906, 8.332, 21.123], [6.271, 5.486, 21.118], [2.095, 1.311, 21.118], [3.46, 4.157, 21.123], [7.636, 8.332, 21.123], [6.271, 2.826, 21.118], [2.095, 7.001, 21.118], [0.007, 6.244, 22.366], [4.183, 2.068, 22.366], [4.184, 6.244, 22.366], [0.008, 2.069, 22.366]]}}, {"contact_face": "(110)", "contact_strains_percent": [4.4, -1.5], "area_angstrom2": 104.6, "formula": "Al67As30Cu30Ga48Sb24", "electron_barrier_eV": 0.09, "hole_barrier_eV": 0.33, "interface_energy_J_per_m2": 0.6, "rough_electron_barriers_at_the_semiconductors_upper_and_lower_faces_from_the_field_in_its_middle_eV": [0.24, -0.06], "k_mesh": [4, 2, 1], "largest_force_eV_per_angstrom": 0.067, "relaxation_settled": true, "thickest_mixed_layer_angstrom": 0.0, "contact_atoms": 97, "contact_atoms_over_3.6_angstrom_from_the_semiconductors": 75, "structure_from_the_learned_potential": {"lattice_angstrom": [[-8.351, 0.0, 0.0], [-4.176, -12.527, 0.0], [-2.097, -0.824, 39.639]], "species": ["Al", "Al", "Al", "Al", "Al", "Cu", "Cu", "Cu", "Cu", "Cu", "Cu", "Cu", "Cu", "Cu", "Cu", "Al", "Al", "Al", "Al", "Al", "Al", "Al", "Al", "Al", "Al", "Al", "Al", "Al", "As", "As", "As", "As", "As", "As", "Ga", "Ga", "Ga", "Ga", "Ga", "Ga", "Sb", "Sb", "Sb", "Sb", "Sb", "Sb", "Ga", "Ga", "Ga", "Ga", "Ga", "Ga", "As", "As", "As", "As", "As", "As", "Ga", "Ga", "Ga", "Ga", "Ga", "Ga", "Sb", "Sb", "Sb", "Sb", "Sb", "Sb", "Ga", "Ga", "Ga", "Ga", "Ga", "Ga", "As", "As", "As", "As", "As", "As", "Ga", "Ga", "Ga", "Ga", "Ga", "Ga", "Sb", "Sb", "Sb", "Sb", "Sb", "Sb", "Ga", "Ga", "Ga", "Ga", "Ga", "Ga", "As", "As", "As", "As", "As", "As", "Ga", "Ga", "Ga", "Ga", "Ga", "Ga", "Sb", "Sb", "Sb", "Sb", "Sb", "Sb", "Ga", "Ga", "Ga", "Ga", "Ga", "Ga", "As", "As", "As", "As", "As", "As", "Al", "Al", "Al", "Al", "Al", "Al", "Al", "Al", "Al", "Al", "Al", "Al", "Al", "Al", "Cu", "Cu", "Cu", "Cu", "Cu", "Cu", "Cu", "Cu", "Cu", "Cu", "Al", "Al", "Al", "Al", "Al", "Al", "Al", "Al", "Al", "Al", "Al", "Al", "Al", "Al", "Al", "Al", "Al", "Al", "Al", "Al", "Cu", "Cu", "Cu", "Cu", "Cu", "Cu", "Cu", "Cu", "Cu", "Cu", "Al", "Al", "Al", "Al", "Al", "Al", "Al", "Al", "Al", "Al", "Al", "Al", "Al", "Al", "Al"], "cartesian_positions_angstrom": [[-6.272, -2.519, -16.628], [-10.448, -10.012, -16.636], [-6.273, -7.58, -16.198], [-2.097, -4.952, -16.205], [-6.277, -12.531, -16.138], [-8.394, -8.799, -15.432], [-4.221, -3.729, -15.432], [-4.156, -8.803, -15.43], [-8.33, -3.727, -15.434], [-4.162, -11.247, -15.365], [-4.22, -1.285, -15.35], [-8.401, -11.241, -15.36], [-8.339, -1.283, -15.351], [-4.187, -6.265, -15.301], [-8.366, -6.265, -15.3], [-6.276, -5.018, -15.298], [-10.453, -12.531, -15.297], [-10.452, -7.516, -15.296], [-2.103, -2.528, -14.934], [-6.278, -10.01, -14.936], [-6.302, -2.529, -13.996], [-10.476, -10.012, -13.999], [-8.353, -12.518, -13.27], [-4.167, -12.516, -13.265], [-8.326, -7.651, -13.195], [-4.143, -4.865, -13.199], [-4.215, -7.648, -13.193], [-8.386, -4.867, -13.197], [-10.443, -8.355, -11.889], [-6.271, -8.314, -11.901], [-2.09, -4.208, -11.898], [-6.263, -4.162, -11.887], [-6.259, 0.006, -11.805], [-2.086, 0.006, -11.874], [-6.264, -10.417, -10.497], [-2.088, -2.099, -10.497], [-10.439, -10.426, -10.424], [-2.095, -6.216, -10.422], [-6.271, -6.306, -10.424], [-6.263, -2.088, -10.421], [-4.194, -10.427, -8.882], [-8.37, -2.096, -8.88], [-8.334, -10.426, -8.88], [-4.157, -2.098, -8.879], [-8.358, -6.262, -8.852], [-4.182, -6.262, -8.852], [-8.349, -8.352, -7.274], [-8.354, -4.171, -7.275], [-4.178, -8.353, -7.275], [-4.173, -4.172, -7.274], [-8.347, -12.525, -7.291], [-0.004, 0.003, -7.291], [-10.439, -8.351, -5.906], [-2.088, -4.176, -5.906], [-6.264, -8.351, -5.906], [-6.264, -4.176, -5.906], [-10.439, -12.527, -5.906], [-6.264, -12.527, -5.906], [-10.439, -10.439, -4.532], [-10.439, -6.264, -4.532], [-6.264, -10.439, -4.532], [-6.264, -6.264, -4.532], [-6.264, -2.088, -4.532], [-2.088, -2.088, -4.532], [-8.351, -10.439, -2.952], [-8.351, -6.264, -2.952], [-4.176, -10.439, -2.952], [-4.176, -6.264, -2.952], [-4.176, -2.088, -2.952], [-8.351, -2.088, -2.952], [-8.351, -8.351, -1.374], [-8.351, -4.176, -1.374], [-4.176, -8.351, -1.374], [-4.176, -4.176, -1.374], [-8.351, -12.527, -1.374], [0.0, 0.0, -1.374], [-10.439, -8.351, -0.0], [-2.088, -4.176, -0.0], [-6.264, -8.351, -0.0], [-6.264, -4.176, -0.0], [-10.439, -12.527, -0.0], [-6.264, -12.527, -0.0], [-10.439, -10.439, 1.374], [-10.439, -6.264, 1.374], [-6.264, -10.439, 1.374], [-6.264, -6.264, 1.374], [-6.264, -2.088, 1.374], [-2.088, -2.088, 1.374], [-8.351, -10.439, 2.953], [-8.351, -6.264, 2.953], [-4.176, -10.439, 2.953], [-4.176, -6.264, 2.953], [-4.176, -2.088, 2.953], [-8.351, -2.088, 2.953], [-8.351, -8.351, 4.532], [-8.351, -4.176, 4.532], [-4.176, -8.351, 4.532], [-4.176, -4.176, 4.532], [-8.351, -12.527, 4.532], [0.0, 0.0, 4.532], [-10.439, -8.351, 5.905], [-2.088, -4.176, 5.905], [-6.264, -8.351, 5.905], [-6.264, -4.176, 5.905], [-10.439, -12.527, 5.905], [-6.264, -12.527, 5.905], [-10.425, -10.448, 7.245], [-10.45, -6.256, 7.298], [-6.259, -10.44, 7.268], [-6.27, -6.258, 7.286], [-6.268, -2.089, 7.301], [-2.105, -2.088, 7.302], [-4.147, -10.467, 8.812], [-8.356, -10.462, 8.828], [-8.363, -2.053, 8.894], [-4.194, -6.283, 8.89], [-8.354, -6.166, 8.889], [-4.19, -2.124, 8.91], [-8.294, -8.325, 10.336], [-4.111, -8.42, 10.41], [-12.52, -12.48, 10.482], [-4.172, -0.002, 10.453], [-4.216, -4.228, 10.522], [-8.371, -4.081, 10.542], [-6.265, -8.711, 11.63], [-10.334, -8.33, 11.76], [-2.14, -4.193, 11.92], [-6.287, -4.136, 11.949], [-2.087, -0.042, 11.88], [-10.422, -12.451, 11.871], [-6.038, -2.009, 13.249], [-2.393, -2.113, 13.259], [-9.796, -6.102, 13.427], [-6.999, -10.623, 13.342], [-9.666, -10.518, 13.37], [-7.213, -5.708, 13.725], [-5.6, -8.093, 13.821], [-8.394, -0.803, 14.15], [-3.093, -8.341, 13.92], [-4.193, -0.908, 14.978], [-8.368, -3.361, 15.149], [-4.204, -10.727, 15.054], [-4.222, -5.841, 15.265], [-8.376, -8.324, 15.313], [-6.239, -12.106, 15.607], [-10.504, -12.108, 15.627], [-2.136, -4.561, 15.68], [-6.307, -9.618, 15.668], [-10.457, -7.045, 15.72], [-6.298, -4.527, 15.774], [-2.048, -2.041, 15.686], [-10.436, -9.642, 15.696], [-6.341, -2.02, 15.707], [-6.354, -6.998, 15.789], [-8.366, -10.978, 16.376], [-4.196, -3.275, 16.448], [-8.422, -5.785, 16.597], [-4.226, -8.33, 16.609], [-8.374, -0.773, 16.794], [-5.597, -10.84, 17.796], [-9.76, -8.34, 17.848], [-5.573, -5.823, 17.888], [-1.433, -3.326, 17.818], [-5.547, -0.81, 17.814], [-2.828, -0.817, 17.797], [-11.155, -10.854, 17.812], [-7.016, -8.341, 17.858], [-2.821, -5.842, 17.856], [-6.986, -3.293, 17.849], [-8.374, -0.837, 19.392], [-8.375, -10.871, 19.133], [-4.199, -8.302, 19.253], [-8.376, -5.881, 19.27], [-4.201, -3.322, 19.166], [-6.325, -12.102, 19.942], [-10.432, -9.602, 19.926], [-6.293, -7.094, 19.986], [-2.146, -4.584, 19.934], [-6.25, -2.073, 19.966], [-2.153, -2.076, 19.957], [-10.428, -12.099, 19.949], [-6.324, -9.602, 19.922], [-10.467, -7.094, 19.982], [-6.264, -4.577, 19.953], [-4.198, -0.82, 20.749], [-4.204, -10.825, 20.395], [-8.379, -8.358, 20.723], [-4.202, -5.831, 20.718], [-8.384, -3.358, 20.413], [-1.458, -0.826, 22.034], [-9.734, -10.861, 22.075], [-5.631, -8.357, 22.032], [-9.806, -5.834, 22.034], [-5.56, -3.316, 22.087], [-2.832, -3.319, 22.081], [-6.936, -0.823, 22.039], [-7.009, -10.861, 22.074], [-2.767, -8.357, 22.032], [-6.941, -5.833, 22.042]]}, "structure_relaxed_in_r2scan": {"lattice_angstrom": [[-8.351, 0.0, 0.0], [-4.176, -12.527, 0.0], [-2.111, -0.858, 39.675]], "species": ["Al", "Al", "Al", "Al", "Al", "Cu", "Cu", "Cu", "Cu", "Cu", "Cu", "Cu", "Cu", "Cu", "Cu", "Al", "Al", "Al", "Al", "Al", "Al", "Al", "Al", "Al", "Al", "Al", "Al", "Al", "As", "As", "As", "As", "As", "As", "Ga", "Ga", "Ga", "Ga", "Ga", "Ga", "Sb", "Sb", "Sb", "Sb", "Sb", "Sb", "Ga", "Ga", "Ga", "Ga", "Ga", "Ga", "As", "As", "As", "As", "As", "As", "Ga", "Ga", "Ga", "Ga", "Ga", "Ga", "Sb", "Sb", "Sb", "Sb", "Sb", "Sb", "Ga", "Ga", "Ga", "Ga", "Ga", "Ga", "As", "As", "As", "As", "As", "As", "Ga", "Ga", "Ga", "Ga", "Ga", "Ga", "Sb", "Sb", "Sb", "Sb", "Sb", "Sb", "Ga", "Ga", "Ga", "Ga", "Ga", "Ga", "As", "As", "As", "As", "As", "As", "Ga", "Ga", "Ga", "Ga", "Ga", "Ga", "Sb", "Sb", "Sb", "Sb", "Sb", "Sb", "Ga", "Ga", "Ga", "Ga", "Ga", "Ga", "As", "As", "As", "As", "As", "As", "Al", "Al", "Al", "Al", "Al", "Al", "Al", "Al", "Al", "Al", "Al", "Al", "Al", "Al", "Cu", "Cu", "Cu", "Cu", "Cu", "Cu", "Cu", "Cu", "Cu", "Cu", "Al", "Al", "Al", "Al", "Al", "Al", "Al", "Al", "Al", "Al", "Al", "Al", "Al", "Al", "Al", "Al", "Al", "Al", "Al", "Al", "Cu", "Cu", "Cu", "Cu", "Cu", "Cu", "Cu", "Cu", "Cu", "Cu", "Al", "Al", "Al", "Al", "Al", "Al", "Al", "Al", "Al", "Al", "Al", "Al", "Al", "Al", "Al"], "cartesian_positions_angstrom": [[-6.28, -2.503, -16.626], [-10.45, -10.025, -16.628], [-6.274, -7.567, -16.212], [-2.095, -4.95, -16.201], [-6.269, -12.523, -16.194], [-8.402, -8.797, -15.436], [-4.225, -3.712, -15.431], [-4.145, -8.796, -15.447], [-8.318, -3.718, -15.432], [-4.141, -11.239, -15.365], [-4.231, -1.271, -15.371], [-8.4, -11.24, -15.373], [-8.322, -1.272, -15.364], [-4.183, -6.258, -15.274], [-8.361, -6.26, -15.286], [-6.27, -5.023, -15.308], [-10.448, -12.52, -15.302], [-10.448, -7.502, -15.294], [-2.101, -2.485, -15.013], [-6.27, -10.015, -15.01], [-6.299, -2.523, -14.001], [-10.435, -10.009, -14.0], [-8.37, -12.504, -13.272], [-4.168, -12.521, -13.265], [-8.304, -7.675, -13.203], [-4.142, -4.838, -13.211], [-4.224, -7.7, -13.216], [-8.397, -4.862, -13.198], [-10.435, -8.351, -11.888], [-6.26, -8.301, -11.884], [-2.096, -4.221, -11.887], [-6.272, -4.187, -11.879], [-6.265, -0.012, -11.797], [-2.092, 0.008, -11.872], [-6.265, -10.419, -10.501], [-2.093, -2.101, -10.506], [-10.437, -10.428, -10.426], [-2.089, -6.212, -10.408], [-6.269, -6.315, -10.4], [-6.267, -2.104, -10.419], [-4.194, -10.426, -8.883], [-8.377, -2.104, -8.883], [-8.332, -10.426, -8.88], [-4.157, -2.104, -8.881], [-8.355, -6.263, -8.834], [-4.178, -6.262, -8.839], [-8.349, -8.357, -7.273], [-8.356, -4.169, -7.272], [-4.178, -8.358, -7.275], [-4.172, -4.17, -7.273], [-8.348, -12.528, -7.298], [-0.004, -0.001, -7.299], [-10.439, -8.351, -5.906], [-2.088, -4.176, -5.906], [-6.264, -8.351, -5.906], [-6.264, -4.176, -5.906], [-10.439, -12.527, -5.906], [-6.264, -12.527, -5.906], [-10.439, -10.439, -4.532], [-10.439, -6.264, -4.532], [-6.264, -10.439, -4.532], [-6.264, -6.264, -4.532], [-6.264, -2.088, -4.532], [-2.088, -2.088, -4.532], [-8.351, -10.439, -2.952], [-8.351, -6.264, -2.952], [-4.176, -10.439, -2.952], [-4.176, -6.264, -2.952], [-4.176, -2.088, -2.952], [-8.351, -2.088, -2.952], [-8.351, -8.351, -1.374], [-8.351, -4.176, -1.374], [-4.176, -8.351, -1.374], [-4.176, -4.176, -1.374], [-8.351, -12.527, -1.374], [0.0, 0.0, -1.374], [-10.439, -8.351, -0.0], [-2.088, -4.176, -0.0], [-6.264, -8.351, -0.0], [-6.264, -4.176, -0.0], [-10.439, -12.527, -0.0], [-6.264, -12.527, -0.0], [-10.439, -10.439, 1.374], [-10.439, -6.264, 1.374], [-6.264, -10.439, 1.374], [-6.264, -6.264, 1.374], [-6.264, -2.088, 1.374], [-2.088, -2.088, 1.374], [-8.351, -10.439, 2.953], [-8.351, -6.264, 2.953], [-4.176, -10.439, 2.953], [-4.176, -6.264, 2.953], [-4.176, -2.088, 2.953], [-8.351, -2.088, 2.953], [-8.351, -8.351, 4.532], [-8.351, -4.176, 4.532], [-4.176, -8.351, 4.532], [-4.176, -4.176, 4.532], [-8.351, -12.527, 4.532], [0.0, 0.0, 4.532], [-10.439, -8.351, 5.905], [-2.088, -4.176, 5.905], [-6.264, -8.351, 5.905], [-6.264, -4.176, 5.905], [-10.439, -12.527, 5.905], [-6.264, -12.527, 5.905], [-10.428, -10.448, 7.24], [-10.448, -6.257, 7.302], [-6.26, -10.437, 7.263], [-6.267, -6.258, 7.288], [-6.273, -2.088, 7.299], [-2.1, -2.088, 7.301], [-4.15, -10.466, 8.795], [-8.358, -10.442, 8.806], [-8.363, -2.042, 8.887], [-4.192, -6.28, 8.889], [-8.349, -6.165, 8.88], [-4.191, -2.119, 8.887], [-8.294, -8.318, 10.332], [-4.11, -8.425, 10.399], [-12.534, -12.468, 10.474], [-4.178, 0.012, 10.406], [-4.214, -4.216, 10.501], [-8.373, -4.082, 10.519], [-6.264, -8.718, 11.637], [-10.337, -8.352, 11.749], [-2.135, -4.182, 11.897], [-6.288, -4.116, 11.926], [-2.124, -0.018, 11.854], [-10.411, -12.431, 11.84], [-6.131, -1.984, 13.217], [-2.291, -2.091, 13.236], [-9.755, -6.018, 13.48], [-7.004, -10.606, 13.339], [-9.658, -10.52, 13.357], [-7.16, -5.696, 13.726], [-5.552, -8.106, 13.822], [-8.393, -0.827, 14.251], [-3.051, -8.281, 13.915], [-4.198, -0.9, 15.01], [-8.369, -3.405, 15.186], [-4.207, -10.7, 15.17], [-4.22, -5.871, 15.195], [-8.379, -8.318, 15.243], [-6.232, -12.098, 15.625], [-10.518, -12.098, 15.646], [-2.13, -4.577, 15.727], [-6.319, -9.596, 15.675], [-10.442, -7.038, 15.753], [-6.288, -4.555, 15.806], [-2.046, -2.046, 15.657], [-10.431, -9.62, 15.697], [-6.347, -2.03, 15.664], [-6.338, -7.021, 15.794], [-8.37, -10.938, 16.37], [-4.2, -3.302, 16.43], [-8.396, -5.837, 16.624], [-4.214, -8.291, 16.61], [-8.375, -0.855, 16.85], [-5.614, -10.844, 17.809], [-9.739, -8.336, 17.872], [-5.558, -5.837, 17.896], [-1.438, -3.322, 17.833], [-5.54, -0.835, 17.809], [-2.853, -0.817, 17.802], [-11.146, -10.845, 17.825], [-7.037, -8.331, 17.873], [-2.851, -5.833, 17.873], [-6.987, -3.305, 17.86], [-8.377, -0.84, 19.401], [-8.378, -10.847, 19.133], [-4.202, -8.323, 19.23], [-8.38, -5.896, 19.284], [-4.204, -3.333, 19.138], [-6.328, -12.099, 19.952], [-10.433, -9.605, 19.942], [-6.29, -7.103, 20.0], [-2.144, -4.59, 19.952], [-6.241, -2.089, 19.97], [-2.163, -2.086, 19.962], [-10.428, -12.102, 19.948], [-6.322, -9.603, 19.933], [-10.473, -7.098, 19.994], [-6.262, -4.592, 19.967], [-4.199, -0.819, 20.752], [-4.199, -10.832, 20.468], [-8.384, -8.362, 20.768], [-4.201, -5.852, 20.75], [-8.382, -3.355, 20.485], [-1.461, -0.835, 22.051], [-9.734, -10.864, 22.089], [-5.615, -8.366, 22.049], [-9.813, -5.857, 22.06], [-5.549, -3.346, 22.096], [-2.85, -3.328, 22.098], [-6.951, -0.829, 22.049], [-7.028, -10.85, 22.082], [-2.782, -8.358, 22.05], [-6.95, -5.85, 22.06]]}}, {"contact_face": "(110)", "contact_strains_percent": [3.1, -0.3], "area_angstrom2": 104.6, "formula": "Al64As30Cu30Ga48Sb24", "electron_barrier_eV": 0.08, "hole_barrier_eV": 0.33, "interface_energy_J_per_m2": 0.7, "rough_electron_barriers_at_the_semiconductors_upper_and_lower_faces_from_the_field_in_its_middle_eV": [-0.03, 0.19], "k_mesh": [4, 2, 1], "largest_force_eV_per_angstrom": 0.039, "relaxation_settled": true, "thickest_mixed_layer_angstrom": 0.0, "contact_atoms": 94, "contact_atoms_over_3.6_angstrom_from_the_semiconductors": 72, "structure_from_the_learned_potential": {"lattice_angstrom": [[-8.351, 0.0, 0.0], [-4.176, -12.527, 0.0], [-0.015, 5.429, 39.264]], "species": ["Al", "Al", "Al", "Al", "Al", "Cu", "Cu", "Cu", "Cu", "Cu", "Cu", "Cu", "Cu", "Cu", "Cu", "Al", "Al", "Al", "Al", "Al", "Al", "Al", "Al", "Al", "Al", "Al", "As", "As", "As", "As", "As", "As", "Ga", "Ga", "Ga", "Ga", "Ga", "Ga", "Sb", "Sb", "Sb", "Sb", "Sb", "Sb", "Ga", "Ga", "Ga", "Ga", "Ga", "Ga", "As", "As", "As", "As", "As", "As", "Ga", "Ga", "Ga", "Ga", "Ga", "Ga", "Sb", "Sb", "Sb", "Sb", "Sb", "Sb", "Ga", "Ga", "Ga", "Ga", "Ga", "Ga", "As", "As", "As", "As", "As", "As", "Ga", "Ga", "Ga", "Ga", "Ga", "Ga", "Sb", "Sb", "Sb", "Sb", "Sb", "Sb", "Ga", "Ga", "Ga", "Ga", "Ga", "Ga", "As", "As", "As", "As", "As", "As", "Ga", "Ga", "Ga", "Ga", "Ga", "Ga", "Sb", "Sb", "Sb", "Sb", "Sb", "Sb", "Ga", "Ga", "Ga", "Ga", "Ga", "Ga", "As", "As", "As", "As", "As", "As", "Al", "Al", "Al", "Al", "Al", "Al", "Al", "Al", "Al", "Al", "Al", "Al", "Al", "Cu", "Cu", "Cu", "Cu", "Cu", "Cu", "Cu", "Cu", "Cu", "Cu", "Al", "Al", "Al", "Al", "Al", "Al", "Al", "Al", "Al", "Al", "Al", "Al", "Al", "Al", "Al", "Al", "Al", "Al", "Al", "Al", "Cu", "Cu", "Cu", "Cu", "Cu", "Cu", "Cu", "Cu", "Cu", "Cu", "Al", "Al", "Al", "Al", "Al", "Al", "Al", "Al", "Al", "Al", "Al", "Al", "Al", "Al", "Al"], "cartesian_positions_angstrom": [[-8.403, -4.577, -16.035], [-4.132, -7.151, -16.052], [-4.103, -12.112, -16.032], [-8.384, -9.538, -16.043], [-4.172, -2.081, -16.041], [-4.18, -4.566, -15.418], [-8.334, -12.127, -15.419], [-2.109, -5.858, -15.247], [-10.402, -10.836, -15.239], [-2.077, -0.862, -15.211], [-6.26, -3.305, -15.212], [-4.156, -9.593, -15.125], [-8.358, -7.099, -15.142], [-6.257, -8.346, -15.104], [-8.342, -2.079, -14.984], [-6.237, -5.842, -14.828], [-6.273, -10.852, -14.832], [-2.174, -3.355, -14.666], [-10.434, -8.341, -14.591], [-6.161, -0.805, -14.648], [-0.24, -0.107, -13.366], [-8.103, -4.037, -13.367], [-4.381, -7.716, -13.17], [-8.146, -8.963, -13.175], [-8.433, -11.632, -13.061], [-4.09, -5.046, -13.058], [-10.442, -8.347, -11.919], [-1.95, -4.146, -11.933], [-6.396, -0.026, -11.933], [-6.356, -12.466, -11.803], [-6.172, -4.224, -11.8], [-6.264, -8.345, -11.678], [-10.496, -10.422, -10.526], [-10.379, -6.27, -10.524], [-2.1, -2.075, -10.484], [-6.255, -2.09, -10.478], [-6.209, -10.435, -10.356], [-6.318, -6.256, -10.354], [-4.137, -6.247, -8.91], [-8.39, -10.45, -8.909], [-4.176, -2.087, -8.885], [-8.355, -2.086, -8.896], [-4.136, -10.441, -8.81], [-8.39, -6.258, -8.808], [-8.364, -8.38, -7.282], [-8.358, -4.153, -7.271], [-4.163, -8.318, -7.283], [-4.171, -4.181, -7.293], [-8.356, -12.518, -7.294], [0.006, -0.019, -7.272], [-10.439, -8.351, -5.906], [-2.088, -4.176, -5.906], [-6.264, -8.351, -5.906], [-6.264, -4.176, -5.906], [-10.439, -12.527, -5.906], [-6.264, -12.527, -5.906], [-10.439, -10.439, -4.532], [-10.439, -6.264, -4.532], [-6.264, -10.439, -4.532], [-6.264, -6.264, -4.532], [-6.264, -2.088, -4.532], [-2.088, -2.088, -4.532], [-8.351, -10.439, -2.952], [-8.351, -6.264, -2.952], [-4.176, -10.439, -2.952], [-4.176, -6.264, -2.952], [-4.176, -2.088, -2.952], [-8.351, -2.088, -2.952], [-8.351, -8.351, -1.374], [-8.351, -4.176, -1.374], [-4.176, -8.351, -1.374], [-4.176, -4.176, -1.374], [-8.351, -12.527, -1.374], [0.0, 0.0, -1.374], [-10.439, -8.351, -0.0], [-2.088, -4.176, -0.0], [-6.264, -8.351, -0.0], [-6.264, -4.176, -0.0], [-10.439, -12.527, -0.0], [-6.264, -12.527, -0.0], [-10.439, -10.439, 1.374], [-10.439, -6.264, 1.374], [-6.264, -10.439, 1.374], [-6.264, -6.264, 1.374], [-6.264, -2.088, 1.374], [-2.088, -2.088, 1.374], [-8.351, -10.439, 2.953], [-8.351, -6.264, 2.953], [-4.176, -10.439, 2.953], [-4.176, -6.264, 2.953], [-4.176, -2.088, 2.953], [-8.351, -2.088, 2.953], [-8.351, -8.351, 4.532], [-8.351, -4.176, 4.532], [-4.176, -8.351, 4.532], [-4.176, -4.176, 4.532], [-8.351, -12.527, 4.532], [0.0, 0.0, 4.532], [-10.439, -8.351, 5.905], [-2.088, -4.176, 5.905], [-6.264, -8.351, 5.905], [-6.264, -4.176, 5.905], [-10.439, -12.527, 5.905], [-6.264, -12.527, 5.905], [-10.441, -10.438, 7.296], [-10.409, -6.251, 7.256], [-6.266, -10.438, 7.287], [-6.26, -6.262, 7.279], [-6.297, -2.098, 7.255], [-2.098, -2.088, 7.28], [-4.138, -6.232, 8.827], [-4.219, -2.13, 8.828], [-8.361, -2.059, 8.878], [-8.346, -6.301, 8.882], [-4.183, -10.404, 8.894], [-8.348, -10.484, 8.895], [-8.351, -4.178, 10.421], [-4.26, -0.095, 10.426], [-4.091, -8.266, 10.425], [-4.175, -4.182, 10.448], [-4.192, -12.486, 10.472], [-8.334, -8.402, 10.475], [-2.156, -0.309, 11.705], [-6.194, -8.059, 11.709], [-10.478, -12.525, 11.895], [-10.401, -8.368, 11.896], [-2.062, -4.254, 11.947], [-6.288, -4.113, 11.948], [-10.454, -10.444, 13.306], [-6.575, -1.999, 13.383], [-10.129, -6.363, 13.382], [-4.172, -4.166, 13.52], [-6.502, -6.246, 13.426], [-1.856, -2.114, 13.431], [-6.92, -11.533, 13.683], [-5.616, -9.363, 13.69], [-4.184, -1.727, 14.897], [-4.181, -6.612, 14.902], [-8.29, -9.292, 14.903], [-4.254, -11.581, 14.904], [-8.36, -4.171, 15.115], [-8.343, -6.666, 15.128], [-8.372, -1.68, 15.13], [-6.264, -7.888, 15.592], [-8.411, -11.777, 15.613], [-2.096, -0.457, 15.598], [-4.132, -9.098, 15.622], [-2.101, -5.431, 15.659], [-6.267, -2.913, 15.67], [-10.448, -10.437, 15.672], [-4.185, -4.172, 15.871], [-10.355, -7.912, 16.276], [-6.364, -0.428, 16.273], [-2.075, -2.89, 16.386], [-6.294, -5.452, 16.379], [-6.273, -10.435, 16.447], [-8.965, -10.386, 17.69], [-0.648, -0.425, 17.656], [-8.979, -5.422, 17.671], [-4.83, -2.816, 17.787], [-4.847, -7.897, 17.729], [-3.507, -0.455, 17.72], [-7.736, -2.929, 17.69], [-7.706, -7.925, 17.651], [-3.532, -5.538, 17.777], [-3.58, -10.488, 17.696], [-6.275, -0.431, 19.006], [-2.1, -2.906, 19.101], [-10.442, -7.925, 19.011], [-6.259, -5.437, 19.097], [-6.271, -10.432, 19.125], [-10.45, -10.442, 19.767], [-2.084, -0.406, 19.815], [-2.078, -5.411, 19.807], [-6.285, -2.935, 19.819], [-6.27, -7.942, 19.815], [-8.37, -11.694, 19.794], [-8.353, -1.654, 19.794], [-8.354, -6.679, 19.764], [-4.186, -4.189, 19.859], [-4.172, -9.19, 19.83], [-8.38, -9.169, 20.506], [-4.167, -11.694, 20.518], [-8.364, -4.157, 20.511], [-4.193, -1.668, 20.492], [-4.158, -6.703, 20.515], [-11.115, -9.164, 21.932], [-6.889, -11.619, 21.872], [-2.751, -4.115, 21.938], [-6.94, -1.674, 21.935], [-6.872, -6.643, 21.865], [-9.846, -11.726, 21.864], [-1.427, -1.714, 21.918], [-9.819, -6.738, 21.862], [-5.602, -4.164, 21.956], [-5.575, -9.201, 21.945]]}, "structure_relaxed_in_r2scan": {"lattice_angstrom": [[-8.351, 0.0, 0.0], [-4.176, -12.527, 0.0], [-0.015, 5.428, 39.274]], "species": ["Al", "Al", "Al", "Al", "Al", "Cu", "Cu", "Cu", "Cu", "Cu", "Cu", "Cu", "Cu", "Cu", "Cu", "Al", "Al", "Al", "Al", "Al", "Al", "Al", "Al", "Al", "Al", "Al", "As", "As", "As", "As", "As", "As", "Ga", "Ga", "Ga", "Ga", "Ga", "Ga", "Sb", "Sb", "Sb", "Sb", "Sb", "Sb", "Ga", "Ga", "Ga", "Ga", "Ga", "Ga", "As", "As", "As", "As", "As", "As", "Ga", "Ga", "Ga", "Ga", "Ga", "Ga", "Sb", "Sb", "Sb", "Sb", "Sb", "Sb", "Ga", "Ga", "Ga", "Ga", "Ga", "Ga", "As", "As", "As", "As", "As", "As", "Ga", "Ga", "Ga", "Ga", "Ga", "Ga", "Sb", "Sb", "Sb", "Sb", "Sb", "Sb", "Ga", "Ga", "Ga", "Ga", "Ga", "Ga", "As", "As", "As", "As", "As", "As", "Ga", "Ga", "Ga", "Ga", "Ga", "Ga", "Sb", "Sb", "Sb", "Sb", "Sb", "Sb", "Ga", "Ga", "Ga", "Ga", "Ga", "Ga", "As", "As", "As", "As", "As", "As", "Al", "Al", "Al", "Al", "Al", "Al", "Al", "Al", "Al", "Al", "Al", "Al", "Al", "Cu", "Cu", "Cu", "Cu", "Cu", "Cu", "Cu", "Cu", "Cu", "Cu", "Al", "Al", "Al", "Al", "Al", "Al", "Al", "Al", "Al", "Al", "Al", "Al", "Al", "Al", "Al", "Al", "Al", "Al", "Al", "Al", "Cu", "Cu", "Cu", "Cu", "Cu", "Cu", "Cu", "Cu", "Cu", "Cu", "Al", "Al", "Al", "Al", "Al", "Al", "Al", "Al", "Al", "Al", "Al", "Al", "Al", "Al", "Al"], "cartesian_positions_angstrom": [[-8.406, -4.582, -16.041], [-4.148, -7.137, -16.023], [-4.103, -12.096, -16.029], [-8.363, -9.577, -16.03], [-4.172, -2.084, -16.054], [-4.191, -4.554, -15.434], [-8.328, -12.146, -15.444], [-2.12, -5.86, -15.244], [-10.392, -10.842, -15.227], [-2.066, -0.854, -15.24], [-6.274, -3.305, -15.256], [-4.156, -9.601, -15.13], [-8.355, -7.097, -15.173], [-6.257, -8.346, -15.112], [-8.345, -2.079, -15.012], [-6.225, -5.839, -14.797], [-6.286, -10.857, -14.797], [-2.166, -3.358, -14.68], [-10.43, -8.345, -14.589], [-6.169, -0.808, -14.646], [-0.249, -0.082, -13.389], [-8.091, -4.055, -13.39], [-4.407, -7.736, -13.151], [-8.11, -8.956, -13.158], [-8.451, -11.618, -13.088], [-4.081, -5.065, -13.073], [-10.435, -8.345, -11.926], [-1.936, -4.148, -11.948], [-6.409, -0.041, -11.944], [-6.366, -12.46, -11.81], [-6.166, -4.249, -11.8], [-6.26, -8.349, -11.624], [-10.484, -10.432, -10.532], [-10.388, -6.271, -10.525], [-2.097, -2.076, -10.496], [-6.261, -2.101, -10.486], [-6.212, -10.456, -10.339], [-6.317, -6.251, -10.331], [-4.134, -6.249, -8.892], [-8.391, -10.456, -8.894], [-4.176, -2.09, -8.887], [-8.357, -2.088, -8.895], [-4.125, -10.444, -8.813], [-8.401, -6.261, -8.804], [-8.366, -8.382, -7.283], [-8.36, -4.155, -7.276], [-4.161, -8.326, -7.284], [-4.17, -4.18, -7.293], [-8.357, -12.527, -7.295], [0.008, -0.02, -7.278], [-10.439, -8.351, -5.906], [-2.088, -4.176, -5.906], [-6.264, -8.351, -5.906], [-6.264, -4.176, -5.906], [-10.439, -12.527, -5.906], [-6.264, -12.527, -5.906], [-10.439, -10.439, -4.532], [-10.439, -6.264, -4.532], [-6.264, -10.439, -4.532], [-6.264, -6.264, -4.532], [-6.264, -2.088, -4.532], [-2.088, -2.088, -4.532], [-8.351, -10.439, -2.952], [-8.351, -6.264, -2.952], [-4.176, -10.439, -2.952], [-4.176, -6.264, -2.952], [-4.176, -2.088, -2.952], [-8.351, -2.088, -2.952], [-8.351, -8.351, -1.374], [-8.351, -4.176, -1.374], [-4.176, -8.351, -1.374], [-4.176, -4.176, -1.374], [-8.351, -12.527, -1.374], [0.0, 0.0, -1.374], [-10.439, -8.351, -0.0], [-2.088, -4.176, -0.0], [-6.264, -8.351, -0.0], [-6.264, -4.176, -0.0], [-10.439, -12.527, -0.0], [-6.264, -12.527, -0.0], [-10.439, -10.439, 1.374], [-10.439, -6.264, 1.374], [-6.264, -10.439, 1.374], [-6.264, -6.264, 1.374], [-6.264, -2.088, 1.374], [-2.088, -2.088, 1.374], [-8.351, -10.439, 2.953], [-8.351, -6.264, 2.953], [-4.176, -10.439, 2.953], [-4.176, -6.264, 2.953], [-4.176, -2.088, 2.953], [-8.351, -2.088, 2.953], [-8.351, -8.351, 4.532], [-8.351, -4.176, 4.532], [-4.176, -8.351, 4.532], [-4.176, -4.176, 4.532], [-8.351, -12.527, 4.532], [0.0, 0.0, 4.532], [-10.439, -8.351, 5.905], [-2.088, -4.176, 5.905], [-6.264, -8.351, 5.905], [-6.264, -4.176, 5.905], [-10.439, -12.527, 5.905], [-6.264, -12.527, 5.905], [-10.44, -10.439, 7.311], [-10.411, -6.251, 7.257], [-6.265, -10.439, 7.296], [-6.259, -6.264, 7.285], [-6.298, -2.102, 7.255], [-2.096, -2.089, 7.284], [-4.134, -6.232, 8.836], [-4.224, -2.125, 8.83], [-8.36, -2.047, 8.868], [-8.348, -6.314, 8.868], [-4.187, -10.401, 8.904], [-8.343, -10.48, 8.906], [-8.353, -4.181, 10.384], [-4.275, -0.093, 10.433], [-4.082, -8.267, 10.44], [-4.178, -4.175, 10.463], [-4.214, -12.49, 10.484], [-8.317, -8.393, 10.492], [-2.172, -0.381, 11.706], [-6.182, -7.987, 11.723], [-10.495, -12.52, 11.899], [-10.387, -8.37, 11.905], [-2.032, -4.278, 11.953], [-6.326, -4.078, 11.953], [-10.432, -10.448, 13.301], [-6.568, -1.985, 13.397], [-10.155, -6.373, 13.402], [-4.175, -4.16, 13.55], [-6.484, -6.194, 13.456], [-1.872, -2.151, 13.452], [-6.849, -11.558, 13.672], [-5.688, -9.35, 13.684], [-4.191, -1.743, 14.911], [-4.17, -6.609, 14.919], [-8.302, -9.277, 14.92], [-4.247, -11.588, 14.925], [-8.363, -4.171, 15.083], [-8.352, -6.662, 15.162], [-8.371, -1.682, 15.159], [-6.255, -7.881, 15.59], [-8.41, -11.773, 15.572], [-2.111, -0.471, 15.602], [-4.133, -9.103, 15.583], [-2.103, -5.406, 15.668], [-6.271, -2.93, 15.672], [-10.449, -10.443, 15.66], [-4.188, -4.17, 15.887], [-10.38, -7.908, 16.285], [-6.339, -0.44, 16.286], [-2.08, -2.901, 16.402], [-6.299, -5.444, 16.373], [-6.276, -10.431, 16.417], [-8.956, -10.376, 17.668], [-0.672, -0.423, 17.658], [-8.981, -5.402, 17.669], [-4.846, -2.819, 17.798], [-4.845, -7.896, 17.72], [-3.52, -0.458, 17.717], [-7.735, -2.946, 17.69], [-7.69, -7.927, 17.638], [-3.528, -5.536, 17.794], [-3.585, -10.501, 17.678], [-6.264, -0.444, 19.007], [-2.109, -2.901, 19.094], [-10.455, -7.903, 18.997], [-6.253, -5.441, 19.065], [-6.277, -10.43, 19.081], [-10.447, -10.443, 19.734], [-2.095, -0.406, 19.823], [-2.074, -5.407, 19.808], [-6.288, -2.942, 19.818], [-6.272, -7.934, 19.806], [-8.371, -11.689, 19.781], [-8.355, -1.65, 19.806], [-8.353, -6.674, 19.758], [-4.188, -4.188, 19.874], [-4.177, -9.196, 19.808], [-8.373, -9.178, 20.511], [-4.176, -11.674, 20.531], [-8.361, -4.161, 20.544], [-4.195, -1.679, 20.526], [-4.16, -6.699, 20.52], [-11.126, -9.157, 21.912], [-6.919, -11.608, 21.872], [-2.747, -4.137, 21.955], [-6.924, -1.667, 21.94], [-6.874, -6.619, 21.861], [-9.846, -11.724, 21.854], [-1.448, -1.722, 21.924], [-9.816, -6.739, 21.863], [-5.603, -4.168, 21.971], [-5.584, -9.219, 21.93]]}}, {"contact_face": "(211)", "contact_strains_percent": [-0.1, -5.3], "area_angstrom2": 69.7, "formula": "Al43As21Cu20Ga32Sb16", "electron_barrier_eV": 0.25, "hole_barrier_eV": 0.16, "interface_energy_J_per_m2": 0.79, "k_mesh": [4, 4, 1], "largest_force_eV_per_angstrom": 0.081, "relaxation_settled": true, "thickest_mixed_layer_angstrom": 0.9, "contact_atoms": 63, "contact_atoms_over_3.6_angstrom_from_the_semiconductors": 46, "structure_from_the_learned_potential": {"lattice_angstrom": [[-8.351, 0.0, 0.0], [-4.176, -8.351, 0.0], [-3.925, -2.269, 39.492]], "species": ["Cu", "Cu", "Al", "Al", "Al", "Al", "Al", "Al", "Al", "Cu", "Al", "Cu", "Cu", "Cu", "Al", "Al", "Al", "Al", "Al", "Al", "As", "As", "As", "As", "Ga", "Ga", "Ga", "Ga", "Sb", "Sb", "Sb", "Sb", "Ga", "Ga", "Ga", "Ga", "As", "As", "As", "As", "Ga", "Ga", "Ga", "Ga", "Sb", "Sb", "Sb", "Sb", "Ga", "Ga", "Ga", "Ga", "As", "As", "As", "As", "Ga", "Ga", "Ga", "Ga", "Sb", "Sb", "Sb", "Sb", "Ga", "Ga", "Ga", "Ga", "As", "As", "As", "As", "Ga", "Ga", "Ga", "Ga", "Sb", "Sb", "Sb", "Sb", "Ga", "Ga", "Ga", "Ga", "As", "As", "As", "As", "Al", "Al", "Al", "Al", "Cu", "As", "Al", "Cu", "Cu", "Cu", "Al", "Al", "Al", "Al", "Al", "Al", "Al", "Cu", "Al", "Cu", "Cu", "Cu", "Al", "Al", "Al", "Al", "Al", "Al", "Al", "Al", "Cu", "Cu", "Cu", "Cu", "Al", "Al", "Al", "Al", "Al", "Al", "Al", "Al", "Cu", "Cu"], "cartesian_positions_angstrom": [[-4.597, -6.788, -16.732], [-6.581, -2.563, -16.531], [-8.741, -7.647, -16.49], [-2.338, -3.29, -16.341], [-7.332, -0.264, -15.988], [-8.06, -4.484, -15.997], [-5.207, -4.539, -15.93], [-1.822, -0.462, -15.956], [-2.466, -5.889, -15.679], [-8.603, -2.206, -15.17], [-4.553, -1.943, -15.147], [-6.754, -6.524, -15.476], [-9.859, -8.219, -14.209], [-2.396, -2.25, -14.03], [-4.658, -6.633, -14.207], [-8.753, -6.058, -14.03], [-4.207, -4.103, -13.363], [-7.456, -8.26, -13.707], [-8.35, -3.627, -13.211], [-8.24, -0.651, -13.185], [-2.127, -4.099, -11.901], [-6.255, -4.091, -11.882], [-1.897, -0.067, -11.725], [-6.19, -0.104, -11.868], [-6.252, -6.203, -10.502], [-6.236, -2.1, -10.426], [-10.483, -6.322, -10.558], [-2.156, -2.116, -10.368], [-8.376, -6.258, -8.942], [-4.176, -6.246, -8.893], [-8.356, -2.1, -8.864], [-4.208, -2.088, -8.787], [-8.352, -4.189, -7.298], [-4.172, -4.191, -7.262], [-4.177, 0.037, -7.283], [-0.002, 0.001, -7.299], [-10.439, -4.176, -5.906], [-6.264, -4.176, -5.906], [-10.439, -8.351, -5.906], [-2.088, 0.0, -5.906], [-10.439, -6.264, -4.532], [-6.264, -6.264, -4.532], [-6.264, -2.088, -4.532], [-2.088, -2.088, -4.532], [-8.351, -6.264, -2.952], [-4.176, -6.264, -2.952], [-4.176, -2.088, -2.952], [-8.351, -2.088, -2.952], [-8.351, -4.176, -1.374], [-4.176, -4.176, -1.374], [-4.176, 0.0, -1.374], [0.0, 0.0, -1.374], [-10.439, -4.176, -0.0], [-6.264, -4.176, -0.0], [-10.439, -8.351, -0.0], [-2.088, 0.0, -0.0], [-10.439, -6.264, 1.374], [-6.264, -6.264, 1.374], [-6.264, -2.088, 1.374], [-2.088, -2.088, 1.374], [-8.351, -6.264, 2.953], [-4.176, -6.264, 2.953], [-4.176, -2.088, 2.953], [-8.351, -2.088, 2.953], [-8.351, -4.176, 4.532], [-4.176, -4.176, 4.532], [-4.176, 0.0, 4.532], [0.0, 0.0, 4.532], [-10.439, -4.176, 5.905], [-6.264, -4.176, 5.905], [-10.439, -8.351, 5.905], [-2.088, 0.0, 5.905], [-10.437, -6.261, 7.289], [-6.271, -6.262, 7.293], [-6.274, -2.089, 7.276], [-2.086, -2.088, 7.281], [-8.351, -2.119, 8.857], [-4.184, -2.072, 8.859], [-4.173, -6.211, 8.861], [-8.358, -6.306, 8.901], [-4.182, -8.336, 10.36], [-8.345, -4.21, 10.46], [-4.147, -4.118, 10.474], [-4.155, -0.044, 10.522], [-2.001, -0.038, 11.823], [-6.367, -0.049, 11.832], [-6.252, -4.227, 11.842], [-10.406, -4.146, 11.855], [-10.652, -6.264, 13.16], [-5.984, -6.319, 13.193], [-6.414, -2.248, 13.33], [-1.736, -2.09, 13.308], [-7.841, -0.362, 13.961], [-4.087, -1.812, 14.085], [-8.37, -6.005, 14.455], [-4.122, -6.382, 14.697], [-8.362, -2.462, 15.173], [-6.356, -6.602, 15.676], [-10.507, -7.284, 15.865], [-4.242, -3.419, 15.905], [-3.727, -0.264, 16.054], [-0.719, -0.165, 16.149], [-9.936, -4.46, 16.142], [-6.987, -4.264, 16.233], [-6.359, -1.554, 16.54], [-2.11, -2.156, 16.708], [-4.302, -5.822, 16.977], [-8.421, -6.308, 16.938], [-10.48, -6.061, 18.172], [-4.273, -1.884, 17.945], [-6.406, -6.745, 18.37], [-8.414, -2.509, 18.043], [-5.72, -3.878, 18.618], [-12.015, -8.044, 18.589], [-9.058, -7.969, 18.731], [-2.794, -3.746, 18.609], [-8.431, -4.997, 19.19], [-2.173, -0.96, 19.027], [-4.238, -5.726, 19.397], [-6.367, -1.577, 19.201], [-6.346, -5.446, 20.553], [-8.457, -1.339, 20.412], [-10.484, -6.097, 20.732], [-4.269, -1.963, 20.541], [-9.941, -3.3, 21.006], [-7.809, -7.394, 21.058], [-4.903, -7.381, 21.176], [-6.922, -3.147, 21.114], [-4.26, -4.445, 21.646], [-6.412, -0.308, 21.458], [-8.38, -5.072, 21.859], [-2.189, -1.002, 21.607]]}, "structure_relaxed_in_r2scan": {"lattice_angstrom": [[-8.351, 0.0, 0.0], [-4.176, -8.351, 0.0], [-3.855, -2.263, 39.562]], "species": ["Cu", "Cu", "Al", "Al", "Al", "Al", "Al", "Al", "Al", "Cu", "Al", "Cu", "Cu", "Cu", "Al", "Al", "Al", "Al", "Al", "Al", "As", "As", "As", "As", "Ga", "Ga", "Ga", "Ga", "Sb", "Sb", "Sb", "Sb", "Ga", "Ga", "Ga", "Ga", "As", "As", "As", "As", "Ga", "Ga", "Ga", "Ga", "Sb", "Sb", "Sb", "Sb", "Ga", "Ga", "Ga", "Ga", "As", "As", "As", "As", "Ga", "Ga", "Ga", "Ga", "Sb", "Sb", "Sb", "Sb", "Ga", "Ga", "Ga", "Ga", "As", "As", "As", "As", "Ga", "Ga", "Ga", "Ga", "Sb", "Sb", "Sb", "Sb", "Ga", "Ga", "Ga", "Ga", "As", "As", "As", "As", "Al", "Al", "Al", "Al", "Cu", "As", "Al", "Cu", "Cu", "Cu", "Al", "Al", "Al", "Al", "Al", "Al", "Al", "Cu", "Al", "Cu", "Cu", "Cu", "Al", "Al", "Al", "Al", "Al", "Al", "Al", "Al", "Cu", "Cu", "Cu", "Cu", "Al", "Al", "Al", "Al", "Al", "Al", "Al", "Al", "Cu", "Cu"], "cartesian_positions_angstrom": [[-4.598, -6.794, -16.794], [-6.629, -2.598, -16.615], [-8.722, -7.643, -16.471], [-2.378, -3.29, -16.402], [-7.307, -0.271, -15.95], [-8.101, -4.494, -16.019], [-5.167, -4.531, -15.929], [-1.787, -0.44, -15.983], [-2.439, -5.888, -15.688], [-8.606, -2.205, -15.19], [-4.65, -1.911, -15.195], [-6.732, -6.499, -15.488], [-9.89, -8.151, -14.146], [-2.457, -2.244, -14.132], [-4.606, -6.626, -14.25], [-8.711, -6.052, -14.039], [-4.187, -4.085, -13.366], [-7.433, -8.276, -13.74], [-8.357, -3.607, -13.204], [-8.256, -0.642, -13.158], [-2.118, -4.106, -11.888], [-6.249, -4.095, -11.887], [-1.908, -0.08, -11.713], [-6.214, -0.116, -11.819], [-6.248, -6.214, -10.496], [-6.229, -2.126, -10.402], [-10.478, -6.315, -10.541], [-2.145, -2.131, -10.353], [-8.373, -6.261, -8.937], [-4.172, -6.244, -8.888], [-8.35, -2.104, -8.851], [-4.201, -2.097, -8.778], [-8.35, -4.194, -7.295], [-4.171, -4.199, -7.256], [-4.177, 0.036, -7.285], [-0.002, 0.004, -7.298], [-10.439, -4.176, -5.906], [-6.264, -4.176, -5.906], [-10.439, -8.351, -5.906], [-2.088, 0.0, -5.906], [-10.439, -6.264, -4.532], [-6.264, -6.264, -4.532], [-6.264, -2.088, -4.532], [-2.088, -2.088, -4.532], [-8.351, -6.264, -2.952], [-4.176, -6.264, -2.952], [-4.176, -2.088, -2.952], [-8.351, -2.088, -2.952], [-8.351, -4.176, -1.374], [-4.176, -4.176, -1.374], [-4.176, 0.0, -1.374], [0.0, 0.0, -1.374], [-10.439, -4.176, -0.0], [-6.264, -4.176, -0.0], [-10.439, -8.351, -0.0], [-2.088, 0.0, -0.0], [-10.439, -6.264, 1.374], [-6.264, -6.264, 1.374], [-6.264, -2.088, 1.374], [-2.088, -2.088, 1.374], [-8.351, -6.264, 2.953], [-4.176, -6.264, 2.953], [-4.176, -2.088, 2.953], [-8.351, -2.088, 2.953], [-8.351, -4.176, 4.532], [-4.176, -4.176, 4.532], [-4.176, 0.0, 4.532], [0.0, 0.0, 4.532], [-10.439, -4.176, 5.905], [-6.264, -4.176, 5.905], [-10.439, -8.351, 5.905], [-2.088, 0.0, 5.905], [-10.433, -6.265, 7.286], [-6.274, -6.264, 7.293], [-6.273, -2.089, 7.274], [-2.093, -2.088, 7.279], [-8.356, -2.119, 8.843], [-4.189, -2.07, 8.857], [-4.174, -6.217, 8.85], [-8.361, -6.317, 8.899], [-4.198, -8.339, 10.347], [-8.364, -4.213, 10.435], [-4.157, -4.124, 10.458], [-4.155, -0.052, 10.532], [-2.003, -0.053, 11.824], [-6.389, -0.056, 11.825], [-6.276, -4.237, 11.812], [-10.416, -4.144, 11.841], [-10.681, -6.267, 13.138], [-6.013, -6.321, 13.164], [-6.452, -2.283, 13.312], [-1.766, -2.106, 13.323], [-7.675, -0.331, 14.078], [-4.142, -1.775, 14.013], [-8.401, -6.01, 14.468], [-4.16, -6.369, 14.677], [-8.399, -2.464, 15.16], [-6.376, -6.616, 15.652], [-10.529, -7.234, 15.859], [-4.205, -3.32, 15.882], [-3.761, -0.286, 15.994], [-0.722, -0.157, 16.139], [-9.943, -4.421, 16.139], [-6.966, -4.263, 16.173], [-6.4, -1.5, 16.543], [-2.098, -2.129, 16.787], [-4.34, -5.751, 16.931], [-8.416, -6.324, 16.959], [-10.497, -6.047, 18.144], [-4.275, -1.855, 17.961], [-6.382, -6.761, 18.363], [-8.403, -2.569, 18.071], [-5.74, -3.862, 18.593], [-12.037, -8.058, 18.543], [-9.067, -7.951, 18.767], [-2.786, -3.734, 18.647], [-8.42, -5.051, 19.21], [-2.151, -0.964, 19.062], [-4.233, -5.728, 19.368], [-6.362, -1.572, 19.235], [-6.324, -5.448, 20.55], [-8.423, -1.334, 20.457], [-10.47, -6.117, 20.724], [-4.24, -1.969, 20.562], [-9.901, -3.306, 21.024], [-7.772, -7.404, 21.073], [-4.855, -7.367, 21.204], [-6.876, -3.151, 21.2], [-4.229, -4.454, 21.656], [-6.383, -0.31, 21.491], [-8.354, -5.086, 21.874], [-2.135, -1.015, 21.658]]}}], "notes_on_the_results": {"notes": ["in cells 1, 2, 3 and 4 the two interfaces together are rich in the semiconductor's anions, as the search could choose among a face's endings and add atoms; a real contact with fewer to draw on could have another barrier", "the chemical potentials given are in the middle of the range that the two crystals allow; the search could add or remove atoms at those, as if from a reservoir, and the interface energy includes what that gained; had the two crystals been their only source, with pure elements left over, the same cells would give about 1.2 J/m², or less if those elements reacted in turn", "at electron barriers under 0.19 eV the Fermi level is inside r²SCAN's own conduction band, whose electrons may hold the barrier up"]}, "run_times": ["structure search with the learned potential PET-MAD, 4 runs (132 to 199 atoms): 613 to 1,097 s each on 16 vCPUs (AMD EPYC).", "r²SCAN relaxation in our DFT code, 4 runs (132 to 199 atoms): 211 to 463 s each on 16 vCPUs (AMD EPYC, Intel Xeon).", "r²SCAN single point in our DFT code (136 atoms): 885 s on 16 vCPUs (Intel Xeon).", "r²SCAN single point in our DFT code, 2 runs (196 to 199 atoms): 108 to 234 s each on 60 vCPUs (AMD EPYC, Intel Xeon).", "r²SCAN single point in our DFT code (132 atoms): 387 s on 16 vCPUs (Intel Xeon)."]}